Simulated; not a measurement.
{"formula": "Sc4RuPt2", "space_group": "R-3m", "property": "Bader charges", "method": {"name": "r²SCAN, with Bader's analysis of the density", "program": "our DFT code", "known_error": "In our tests on over 100 crystals, our DFT code's and VASP's mean charges of an element differed by 0.01 e in the median, and by about 0.3 e at most, in perchlorates, where our DFT code's match a calculation with all the electrons."}, "notes": ["A Bader charge is not an oxidation state: in a salt it's usually smaller, and in an alloy it also counts how the atoms share the space.", "Our own script averages the atoms' charges, and gives any maximum of the density on a bond between two like atoms of a non-metal or metalloid to those atoms.", "Electrons between the atoms, as in an electride, count as an atom's unless the density has a maximum there.", "The values leave out spin–orbit coupling."], "values": {"mean_charges_e": {"Sc": 1.56, "Ru": -1.37, "Pt": -2.44}, "mean_basin_volumes_Å3": {"Sc": 11.2, "Ru": 22.4, "Pt": 33.1}}, "structure": {"cell": {"a": 4.554, "c": 22.307}, "sites": [["Sc", "6c", 0, 0, 0.1248], ["Sc", "6c", 0, 0, 0.3759], ["Ru", "3a", 0, 0, 0], ["Pt", "6c", 0, 0, 0.2506]], "relaxed_in": "r²SCAN", "starting_structure": "a calculated one from the Alexandria database"}, "ground_state": {"method": "r²SCAN", "program": "our DFT code", "energy_above_hull_meV_per_atom": 9, "magnetic_order": "none"}, "run_times": {"this_property": ["Our DFT code, r²SCAN single point with Bader charges (7 atoms, 864 k-points): 21 s on 4 vCPUs (AMD EPYC)."]}}